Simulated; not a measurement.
{"formula": "Co3Ga7", "space_group": "Im-3m", "property": "orbital make-up of the electronic states", "method": {"name": "r²SCAN, with Löwdin's projections of the states", "program": "our DFT code", "known_error": "In our tests on 61 crystals, our DFT code and VASP agreed within 0.05 eV on a centre and 1 point on a share nine times in ten, but another choice of orbitals often changes a share by 10 to 60% of itself, and typically moves a centre by 0.1 eV, or by 0.3 for an early metal's d and 0.7 for a metal's p."}, "notes": ["Our DFT code projects the states on free atoms' orbitals, made orthogonal by Löwdin's method, and our own script averages over energy, so counts and shares are approximate.", "A shell's centre is the mean energy of the middle 80% of its filled states, over all its element's atoms, and its marks are the means around their 10% and 90% points. Its count includes its share of the bonds, so a formally empty shell has one too.", "Energies are from the Fermi level, and states are counted down to −12 eV, or −17 for Ga 4s and Ga 4p. A shell may have gaps between its marks, so its centre is a mean and needn't be a level. Weight in a distant band can pull a mark far out, and the centre too.", "Densities of states are of both spins, and are converged to about 5%, except beside narrow peaks and in dips. Those at the Fermi level are averaged over about 0.1 eV, so beside a steep edge they take in its tail.", "The rest of the states lies in shells that aren't named, such as most elements' outer s, or in no orbital, as between the atoms. Most metals' empty p shells aren't projected on, so their neighbours' counts and shares take in part of that weight.", "The remaining notes are on the crystal's structure and ground state.", "r²SCAN puts the magnetic metals Cr, Fe and Co too low in energy beside many of their compounds, so one that has been made can seem unstable, most of all where that element is among its competing phases.", "r²SCAN can give a metal moments that are too large, or that the real one lacks, and can choose the wrong order."], "caution": "The crystal's structure or ground state is in some doubt; see the notes after the results.", "values": {"filled_shells": {"Co 3d": {"electrons_per_atom": 8.0, "centre_eV": -1.72, "lower_mark_eV": -3.6, "upper_mark_eV": -0.5}, "Ga 4s": {"electrons_per_atom": 1.1, "centre_eV": -6.09, "lower_mark_eV": -9.8, "upper_mark_eV": -2.0}, "Ga 4p": {"electrons_per_atom": 2.0, "centre_eV": -3.77, "lower_mark_eV": -8.7, "upper_mark_eV": -0.6}}, "states_at_the_fermi_level_per_eV_per_atom": 0.43, "mean_states_per_eV_per_atom_in_ranges_from_the_fermi_level": {"−1.5 to 0 eV": 0.97, "−0.3 to 0 eV": 0.59, "0 to 0.3 eV": 0.49, "0 to 1.5 eV": 0.32}, "shares_at_the_fermi_level_percent": {"Co 3d": 64, "Ga 4p": 27, "Ga 4s": 7, "the rest": 2}, "states_at_the_fermi_level_per_eV_per_atom_of_its_element": {"Co 3d": 0.91, "Ga 4s": 0.044, "Ga 4p": 0.16}}, "structure": {"cell": {"a": 8.374}, "sites": [["Co", "12e", 0.3558, 0, 0], ["Ga", "12d", 0.25, 0, 0.5], ["Ga", "16f", 0.1582, 0.1582, 0.1582]], "relaxed_in": "r²SCAN", "starting_structure": "a calculated one from the Alexandria database"}, "ground_state": {"method": "r²SCAN", "program": "our DFT code", "energy_above_hull_meV_per_atom": 105, "magnetic_order": "antiferromagnetic"}, "notes_on_the_results": {"notes": ["Within 1.5 eV of the Fermi level the density of states, per eV and atom and averaged over about 0.1 eV, is highest (1.30) at −1.45 eV. It stays above half of that from −2.78 to −0.18 eV, which reaches beyond those 1.5 eV. Within 1.5 eV of the Fermi level it is lowest (0.17) at +1.10 eV.", "The remaining notes are on the crystal's structure and ground state.", "In its magnetic order, a distortion strains the crystal by up to 0.3% and shifts atoms by up to 0.04 Å, which is averaged out in the structure that is given."]}, "run_times": {"this_property": ["Our DFT code, r²SCAN single point with density of states (40 atoms, 5×5×5 k-mesh, 8×8×8 k-mesh for the density of states, spin-polarised): 4.7 min on 16 vCPUs (AMD EPYC)."]}}